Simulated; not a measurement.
{"step": "Si• + H₂ → Si–H + H", "site": "a dangling bond on Si, backed by three O", "place": "2.6 Å into the amorphous SiO₂ from interface 1, Si(001) under SiO₂", "stack": "SiO₂ on Si(001) (model 2)", "series": ["a molecule that passivates one dangling bond and frees an H atom (at H141, a dangling bond on Si, backed by three O) in a stack of SiO₂ on Si(001) (model 2), by the molecule", "the step X• + H₂ → X–H + H (X is the site's own atom), at the dangling bonds in a stack of SiO₂ on Si(001) (model 2)"], "model": "The clean cell has 257 atoms and is 12.2 × 12.2 Å in the plane. It repeats 18 Å of Si and 12 Å of amorphous SiO₂, with no vacuum. In the plane the Si has r²SCAN's lattice constant (a = 5.444 Å). The film is one small, fully bonded network of about 2.2 g/cm³, which stands in for the glass. The channel's atoms with one, two and three bonds to O number 5, 4 and 3 at interface 1, and 3, 4 and 5 at interface 2. The cell is one of 48 networks that were annealed by switching bonds under a model of springs, with six H atoms on chosen sorts of site. The learned potential PET-MAD relaxed the lowest, and r²SCAN chose among eight for a low energy, a clean gap, a small field in the channel and a usual density. The cell was aged until 47 anneals and pushes with PET-MAD proposed nothing that r²SCAN put 0.01 eV lower. r²SCAN then relaxed its atoms and its period. A real interface has many local structures, and this is only one.", "method": "Plane-wave PAW DFT in our DFT code, with waves that fade out about a cutoff of 510 eV and end at 561, the one k-point (¼, ¼, ¼) and 0.01 eV of Gaussian smearing. A model of springs sketched routes for this step, with its possible partners and the sides from which they meet. A learned potential followed those, and proposed 4 routes. The meta-GGA r²SCAN took a single point at each one's top, and relaxed the ends of each, with all atoms free in a fixed lattice. It ran a climbing-image nudged elastic band of five inner images on 3 of them, and the one with about the lowest top is given, with a preference for the named bonds and for low ends. The screened hybrid HSE06 then relaxed that route's ends and band again. The values in the double range-separated hybrid HISS and the long-range corrected hybrid LC-ωPBE are single points on HSE06's structures. The values in r²SCAN+rVV10 and the GGA RPBE are single points on r²SCAN's structures. The periodic images of each stage's fitted dipole are removed by this study's own model of layered dielectrics. Every functional's start, top and end were solved with a search for lower electronic states. This is one step at one site of one model, and another mechanism can be lower. The energies have no vibrations, tunnelling or temperature.", "known_errors": "Against 10 measured activation energies of H₂'s reaction with dangling bonds and of the H's loss, with zero-point terms, HSE06 was 0.35 eV off on average (16% of their size). That missed our marks, but beat predicting no change between like cases. The others' mean misses were: HISS 0.36 eV (17%), r²SCAN 0.39 eV (18%). At the Si and Ge of a channel, its barriers counted from H₂ in the gas were on average 0.33 eV too low (21%), and its energies to free an H atom 0.48 eV too high (18%). Some of the measured barriers count from H₂ dissolved in the oxide, which could move that first error by 0.1 eV (6%) either way. Those are all in Si, SiGe, SiC or SiO₂, and no other material's, passivant's or step's energy was checked. In 162 cases drawn at random, a wider search from another seed found a top over 0.1 eV lower in r²SCAN for 11, by up to 1.05 eV (65% of its barrier). In 124 cases, VASP's r²SCAN barrier on the same structures differed by 0.01 eV on average (0.9%). A site alone was relaxed once from the clean stack's structure, with no search for lower forms. ", "notes": ["In r²SCAN another route's start, with the reactants placed otherwise, lies 0.29 eV under this one's, so the barrier from there is that much higher.", "In r²SCAN another route's end, with the products placed otherwise, lies 0.10 eV under this one's, so the barrier from there is that much higher."], "conventions": "The reaction energy is the end's less the start's. Each is this route's own local minimum, with the reactants or the products side by side, and their lowest form can lie well under it. Atoms keep their numbers in the clean stack, but for added ones and the site's own H, which follow those, and z runs across the layers. Each near atom is given in one periodic image, so a bond may cross the cell's edge. An IAO charge is an atom's charge in our DFT code's intrinsic atomic orbitals.", "bonds_in_HSE06": {"broken": ["H258–H259"], "formed": ["Si140–H258"]}, "barrier_eV": {"HSE06": 0.41, "HISS": 0.46, "LC-ωPBE": 0.49, "r²SCAN": 0.4, "r²SCAN+rVV10": 0.4, "RPBE": 0.42}, "reverse_barrier_eV": {"HSE06": 0.26, "HISS": 0.36, "LC-ωPBE": 0.38, "r²SCAN": 0.22, "r²SCAN+rVV10": 0.22, "RPBE": 0.14}, "reaction_energy_eV": {"HSE06": 0.15, "HISS": 0.1, "LC-ωPBE": 0.11, "r²SCAN": 0.18, "r²SCAN+rVV10": 0.17, "RPBE": 0.28}, "eV over the neutral dangling bond alone and H₂ in the gas": {"start": {"HSE06": 0.31, "HISS": 0.25, "LC-ωPBE": 0.27, "r²SCAN": 0.26, "r²SCAN+rVV10": 0.17, "RPBE": 0.62}, "top": {"HSE06": 0.72, "HISS": 0.71, "LC-ωPBE": 0.76, "r²SCAN": 0.65, "r²SCAN+rVV10": 0.57, "RPBE": 1.04}, "end": {"HSE06": 0.46, "HISS": 0.35, "LC-ωPBE": 0.38, "r²SCAN": 0.43, "r²SCAN+rVV10": 0.34, "RPBE": 0.9}}, "eV over the neutral passivated site alone and a free H atom": {"start": {"HSE06": 0.03, "HISS": 0.04, "LC-ωPBE": 0.04, "r²SCAN": -0.16, "r²SCAN+rVV10": -0.22, "RPBE": 0.07}, "top": {"HSE06": 0.44, "HISS": 0.5, "LC-ωPBE": 0.53, "r²SCAN": 0.24, "r²SCAN+rVV10": 0.17, "RPBE": 0.49}, "end": {"HSE06": 0.18, "HISS": 0.15, "LC-ωPBE": 0.15, "r²SCAN": 0.02, "r²SCAN+rVV10": -0.05, "RPBE": 0.35}}, "reaction_energy_between_the_separated_parts_eV": {"HSE06": 0.28, "HISS": 0.2, "LC-ωPBE": 0.23, "r²SCAN": 0.41, "r²SCAN+rVV10": 0.39, "RPBE": 0.54}, "agreement_of_the_functionals": {"spread_of_the_barrier": "0.09 eV, or 22% of HSE06's barrier", "all_give_the_reaction_energy_one_sign": true}, "paths": {"HSE06": {"distance_along_it_angstrom": [0.0, 0.71, 1.46, 2.42, 3.15, 3.82, 4.46], "uncorrected_energy_eV": [0.0, 0.02, 0.01, 0.12, 0.41, 0.19, 0.15], "lengths_angstrom": {"Si140–H258": [2.81, 2.56, 2.34, 2.03, 1.56, 1.47, 1.46], "H258–H259": [0.74, 0.74, 0.75, 0.77, 1.11, 1.97, 2.43]}}, "r²SCAN": {"distance_along_it_angstrom": [0.0, 0.75, 1.5, 2.33, 3.16, 3.99, 5.05], "uncorrected_energy_eV": [0.0, 0.01, 0.01, 0.01, 0.08, 0.4, 0.18], "lengths_angstrom": {"Si140–H258": [2.8, 2.38, 2.71, 2.33, 2.07, 1.56, 1.46], "H258–H259": [0.74, 0.74, 0.74, 0.75, 0.76, 1.11, 2.34]}}}, "hydrogen's_vibrations_in_r²SCAN": {"moving_atoms_with_all_others_held": ["H258", "H259"], "harmonic_modes_per_cm": {"start": [208, 245, 353, 385, 589, 4450], "top": ["1063i", 343, 445, 821, 931, 1731], "end": [196, 336, 513, 812, 836, 2284], "H₂ in the gas": [4437]}, "zero_point_energy_to_add_eV": {"barrier": {"H": -0.121, "D": -0.086}, "top_over_H₂_in_the_gas": {"H": -0.01, "D": -0.01}, "reverse_barrier": {"H": -0.044, "D": -0.031}, "reaction_energy": {"H": -0.078, "D": -0.055}}}, "rates": {"about": "Estimates as (kT/h) exp(−barrier/kT), with any zero-point term above, and with no entropy or tunnelling. They are for atoms that already lie as at that end, so the supply of a reactant isn't in them. A barrier under 0.15 eV has none, nor has a path with no top between its ends, or an end that is held or that lies over a dip. The isotope ratio is from the harmonic partition functions of the modes above. An error of 0.1 eV is a factor of 18 at 125 °C, and of 6 at 400 °C.", "forward at 125 °C": {"log10_per_second": {"HSE06": 9.3, "HISS": 8.6, "LC-ωPBE": 8.2, "r²SCAN": 9.4, "r²SCAN+rVV10": 9.4, "RPBE": 9.1}, "spread_in_decades": 1.2, "rate_over_that_with_D_for_every_moving_H": 4.5}, "forward at 400 °C": {"log10_per_second": {"HSE06": 11.0, "HISS": 10.6, "LC-ωPBE": 10.4, "r²SCAN": 11.1, "r²SCAN+rVV10": 11.1, "RPBE": 10.9}, "spread_in_decades": 0.7, "rate_over_that_with_D_for_every_moving_H": 2.8}, "reverse at 125 °C": {"log10_per_second": {"HSE06": 10.2, "HISS": 8.9, "LC-ωPBE": 8.7, "r²SCAN": 10.7, "r²SCAN+rVV10": 10.7}, "spread_in_decades": 2.0, "rate_over_that_with_D_for_every_moving_H": 1.9}, "reverse at 400 °C": {"log10_per_second": {"HSE06": 11.5, "HISS": 10.8, "LC-ωPBE": 10.6, "r²SCAN": 11.8, "r²SCAN+rVV10": 11.8}, "spread_in_decades": 1.2, "rate_over_that_with_D_for_every_moving_H": 1.6}}, "electrons_in_HSE06": {"gap of Si, eV": 1.13, "start": {"iao_charges": {"H258": 0.02, "H259": -0.01, "Si140": 1.38}, "hirshfeld_spins": {"Si140": 0.68}, "localised orbitals over the valence edge of Si": [{"eV": -0.95, "spin": "up", "filling": 1.0, "largest_shares": {"Si140": 0.31, "O244": 0.05}}]}, "top": {"iao_charges": {"H258": -0.11, "H259": -0.05, "Si140": 1.55}, "hirshfeld_spins": {"H259": 0.43, "Si140": 0.24, "H258": 0.1}, "localised orbitals over the valence edge of Si": [{"eV": -0.64, "spin": "up", "filling": 1.0, "largest_shares": {"H259": 0.19, "H258": 0.09, "Si140": 0.06}}, {"eV": -0.62, "spin": "up", "filling": 1.0, "largest_shares": {"H259": 0.22, "H258": 0.11, "Si140": 0.07}}]}, "end": {"iao_charges": {"H258": -0.17, "H259": 0.01, "Si140": 1.56}, "hirshfeld_spins": {"H259": 0.75}, "localised orbitals over the valence edge of Si": [{"eV": -2.76, "spin": "up", "filling": 1.0, "largest_shares": {"H259": 0.36}}]}}, "ends_in_HSE06": {"start": [{"atom": "H258", "bonds_angstrom": {"H259": 0.741}}, {"atom": "H259", "bonds_angstrom": {"H258": 0.741}}, {"atom": "Si140", "bonds_angstrom": {"O244": 1.614, "O224": 1.62, "O200": 1.628}, "bond_angles_degrees": [106.0, 107.5, 110.1]}], "end": [{"atom": "H258", "bonds_angstrom": {"Si140": 1.463}}, {"atom": "H259", "bonds_angstrom": {}}, {"atom": "Si140", "bonds_angstrom": {"H258": 1.463, "O244": 1.608, "O224": 1.613, "O200": 1.621}, "bond_angles_degrees": [106.7, 107.8, 109.1, 109.7, 110.8, 112.6]}]}, "near_atoms_in_HSE06_angstrom": {"start": {"H259": [0.9, 0.53, -0.01], "H258": [1.13, -0.16, -0.12], "Si140": [-0.87, -0.75, -2.0], "O194": [0.61, -0.69, 2.36], "Si176": [-0.21, 0.7, 2.51], "O204": [-1.68, 0.65, 1.83], "O230": [0.52, 1.97, 1.84], "O200": [0.66, -1.17, -2.39], "O224": [-1.07, 0.77, -2.53], "O189": [1.37, 1.71, -2.19], "Si130": [0.71, -2.29, 2.08], "O240": [1.71, -2.58, 0.84], "O250": [-0.8, -2.76, 1.79], "Si167": [-2.89, 1.42, 1.07], "Si161": [-0.08, 2.01, -2.82], "O201": [3.39, 0.15, -1.32], "Si154": [2.93, 1.59, -1.87], "O244": [-1.92, -1.69, -2.79], "O245": [-3.28, -1.99, 1.62], "O235": [3.27, 2.66, -0.73], "Si157": [1.51, -1.73, -3.65], "Si7": [3.94, -1.26, -1.86], "O236": [3.78, -2.35, -0.7], "Si146": [-2.99, -1.77, -4.01]}, "top, those over 0.1 Å from the start": {"H259": [0.0, 0.0, 0.0], "H258": [-0.78, -0.6, -0.51]}, "end, those over 0.1 Å from the start": {"H259": [1.04, 0.16, -0.07], "H258": [-1.08, -0.92, -0.56]}}, "other_routes_in_r²SCAN": ["Its top lies 0.05 eV over the given one's.", "Its top lies 0.09 eV over the given one's."], "run_times": ["r²SCAN relaxation in our DFT code (257 atoms): 65 s on 16 vCPUs (AMD EPYC).", "r²SCAN single point with a search for lower states in our DFT code, 5 runs (256 to 258 atoms): 113 to 167 s each on 16 vCPUs (AMD EPYC).", "sketches of the reaction's routes from a model of springs: 3 s on 2 vCPUs (AMD EPYC).", "searches for saddles and their ends with a learned potential, and not DFT (258 atoms): 37 s on one shared H100.", "r²SCAN single point in our DFT code, 4 runs (258 atoms): 58 to 102 s each on 16 vCPUs (AMD EPYC).", "r²SCAN relaxation of a reaction's end in our DFT code, 9 runs (256 to 258 atoms): 98 to 251 s each on 16 vCPUs (AMD EPYC).", "r²SCAN elastic band in our DFT code, 3 runs (258 atoms): 1,009 to 1,305 s each on 32 vCPUs (AMD EPYC).", "HSE06 relaxation in our DFT code (257 atoms): 22 s on one H200.", "HSE06 single point with a search for lower states in our DFT code, 4 runs (256 to 258 atoms): 31 to 41 s each on one H200.", "HSE06 relaxation of a reaction's end in our DFT code, 3 runs (256 to 258 atoms): 19 to 25 s each on one H200.", "HSE06 elastic band in our DFT code (258 atoms): 225 s on one H200.", "HSE06 single point with a search for lower states in our DFT code (258 atoms): 41 s on one H100.", "HISS single point with a search for lower states in our DFT code, 5 runs (256 to 258 atoms): 46 to 53 s each on one H200.", "RPBE single point with a search for lower states in our DFT code, 5 runs (256 to 258 atoms): 91 to 151 s each on 16 vCPUs (AMD EPYC).", "r²SCAN+rVV10 single point with a search for lower states in our DFT code, 5 runs (256 to 258 atoms): 140 to 221 s each on 16 vCPUs (AMD EPYC).", "LC-ωPBE single point with a search for lower states in our DFT code, 5 runs (256 to 258 atoms): 81 to 91 s each on one H200.", "r²SCAN displacements of hydrogen in our DFT code, 3 runs (258 atoms): 447 to 505 s each on 16 vCPUs (AMD EPYC)."]}